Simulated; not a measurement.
{"formula": "Mg3Fe4V6O24", "space_group": "P-1", "property": "electric field gradients and quadrupole couplings", "method": {"name": "r²SCAN+U (U = 2.5 eV on Fe and 1 eV on V)", "program": "dft", "known_error": "In our tests on 74 crystals, none a known magnet or with a U, 83 quadrupole couplings lay typically 10% from the measured ones, but small ones can be far off, and in four salts with nearly degenerate d orbitals Fe's Mössbauer splittings were mostly 1.6 to 3 times too large."}, "notes": ["The gradients are for atoms at rest. Vzz is the tensor's principal value of largest size. A coupling is the size of eQVzz/h, for the isotope's tabulated quadrupole moment Q (Stone, IAEA, INDC(NDS)-0833, 2021). A site's number counts its element's sites in the structure's order.", "The gradients are those of the magnetic state, whose order, uneven filling of the orbitals or slight distortion can give a site a gradient or an asymmetry that the structure's symmetry forbids. Where it makes a site's atoms differ, the largest is given. An NQR line leaves out the hyperfine field of that order, which would split it.", "The remaining notes are on the crystal's structure and ground state.", "In our tests on oxides, the gap in r²SCAN with a U missed measured ones by 0.5 eV on average, and was about as often too wide as too narrow.", "r²SCAN+U can choose the wrong magnetic order, or give one to a crystal that really has none."], "caution": "Some of these results are doubtful; see the notes after them.", "values": {"sites": {"Mg1": {"Vzz_1e21_V_per_m2": 2.5, "asymmetry": 0.66, "isotope": "25Mg", "quadrupole_coupling_size_MHz": 12.0, "highest_NQR_line_MHz": 3.36}, "Mg2": {"Vzz_1e21_V_per_m2": 1.65, "asymmetry": 0.38, "isotope": "25Mg", "quadrupole_coupling_size_MHz": 7.92, "highest_NQR_line_MHz": 2.31}, "Fe1": {"Vzz_1e21_V_per_m2": -2.2, "asymmetry": 0.77}, "Fe2": {"Vzz_1e21_V_per_m2": -3.62, "asymmetry": 0.73}, "V1": {"Vzz_1e21_V_per_m2": -1.84, "asymmetry": 0.68, "Vzz_axis": "at 32° to its shortest bond (to O)", "isotope": "51V", "quadrupole_coupling_size_MHz": 2.32, "highest_NQR_line_MHz": 0.472}, "V2": {"Vzz_1e21_V_per_m2": -1.16, "asymmetry": 0.92, "Vzz_axis": "at 57° to its shortest bond (to O)", "isotope": "51V", "quadrupole_coupling_size_MHz": 1.46, "highest_NQR_line_MHz": 0.285}, "V3": {"Vzz_1e21_V_per_m2": 1.1, "asymmetry": 0.48, "Vzz_axis": "at 62° to its shortest bond (to O)", "isotope": "51V", "quadrupole_coupling_size_MHz": 1.39, "highest_NQR_line_MHz": 0.29}, "O1": {"Vzz_1e21_V_per_m2": 3.96, "asymmetry": 0.59, "isotope": "17O", "quadrupole_coupling_size_MHz": 2.45, "highest_NQR_line_MHz": 0.694}, "O2": {"Vzz_1e21_V_per_m2": -3.06, "asymmetry": 0.64, "isotope": "17O", "quadrupole_coupling_size_MHz": 1.89, "highest_NQR_line_MHz": 0.531}, "O3": {"Vzz_1e21_V_per_m2": 1.37, "asymmetry": 0.27, "isotope": "17O", "quadrupole_coupling_size_MHz": 0.847, "highest_NQR_line_MHz": 0.251}, "O4": {"Vzz_1e21_V_per_m2": 3.03, "asymmetry": 0.64, "isotope": "17O", "quadrupole_coupling_size_MHz": 1.88, "highest_NQR_line_MHz": 0.527}, "O5": {"Vzz_1e21_V_per_m2": 3.58, "asymmetry": 0.34, "isotope": "17O", "quadrupole_coupling_size_MHz": 2.22, "highest_NQR_line_MHz": 0.651}, "O6": {"Vzz_1e21_V_per_m2": 3.16, "asymmetry": 0.94, "isotope": "17O", "quadrupole_coupling_size_MHz": 1.96, "highest_NQR_line_MHz": 0.523}, "O7": {"Vzz_1e21_V_per_m2": 3.95, "asymmetry": 0.25, "isotope": "17O", "quadrupole_coupling_size_MHz": 2.45, "highest_NQR_line_MHz": 0.725}, "O8": {"Vzz_1e21_V_per_m2": -2.79, "asymmetry": 0.39, "isotope": "17O", "quadrupole_coupling_size_MHz": 1.73, "highest_NQR_line_MHz": 0.504}, "O9": {"Vzz_1e21_V_per_m2": -5.16, "asymmetry": 0.32, "isotope": "17O", "quadrupole_coupling_size_MHz": 3.19, "highest_NQR_line_MHz": 0.94}, "O10": {"Vzz_1e21_V_per_m2": 3.37, "asymmetry": 0.98, "isotope": "17O", "quadrupole_coupling_size_MHz": 2.08, "highest_NQR_line_MHz": 0.553}, "O11": {"Vzz_1e21_V_per_m2": 4.0, "asymmetry": 0.35, "isotope": "17O", "quadrupole_coupling_size_MHz": 2.47, "highest_NQR_line_MHz": 0.725}, "O12": {"Vzz_1e21_V_per_m2": 3.21, "asymmetry": 0.32, "isotope": "17O", "quadrupole_coupling_size_MHz": 1.99, "highest_NQR_line_MHz": 0.584}}}, "structure": {"cell": {"a": 6.657, "b": 8.053, "c": 9.738, "alpha": 105.12, "beta": 106.13, "gamma": 101.99}, "sites": [["Mg", "1a", 0, 0, 0], ["Mg", "2i", 0.2784, 0.7967, 0.2902], ["Fe", "2i", 0.0495, 0.7133, 0.5168], ["Fe", "2i", 0.3804, 0.4552, 0.1107], ["V", "2i", 0.0997, 0.5916, 0.8322], ["V", "2i", 0.225, 0.1559, 0.7739], ["V", "2i", 0.3953, 0.2271, 0.3707], ["O", "2i", 0.0123, 0.2142, 0.6666], ["O", "2i", 0.0692, 0.5518, 0.6421], ["O", "2i", 0.1194, 0.8017, 0.9141], ["O", "2i", 0.1313, 0.5357, 0.1527], ["O", "2i", 0.1866, 0.9384, 0.6922], ["O", "2i", 0.219, 0.1997, 0.9583], ["O", "2i", 0.2325, 0.2796, 0.4689], ["O", "2i", 0.2584, 0.0184, 0.2349], ["O", "2i", 0.332, 0.5361, 0.9225], ["O", "2i", 0.3589, 0.7692, 0.4995], ["O", "2i", 0.4425, 0.3753, 0.2789], ["O", "2i", 0.473, 0.2684, 0.7719]], "relaxed_in": "r²SCAN+U (U = 2.5 eV on Fe and 1 eV on V)", "starting_structure": "a calculated one from the Materials Project"}, "ground_state": {"method": "r²SCAN+U", "program": "dft", "energy_above_hull_meV_per_atom": 2, "magnetic_order": "antiferromagnetic"}, "notes_on_the_results": {"notes": ["By Löwdin's projections, V1's d orbitals hold 3.21 electrons, and dxy + dx²−y² − (dxz + dyz)/2 − dz² is −0.08, with z along the axis of Vzz; V2's d orbitals hold 3.21 electrons, and dxy + dx²−y² − (dxz + dyz)/2 − dz² is −0.01, with z along the axis of Vzz; V3's d orbitals hold 3.23 electrons, and dxy + dx²−y² − (dxz + dyz)/2 − dz² is 0.00, with z along the axis of Vzz. These counts move charge from anions to cations, so they compare only between sites with like neighbours, and to about 0.03 electron. A positive imbalance makes Vzz more positive, but uneven p orbitals, which aren't counted, often outweigh it.", "Where the asymmetry is near 1, Vzz's sign and axis say little."]}, "run_times": {"this_property": ["r²SCAN+U single point with electric field gradients (37 atoms, 96 k-points, spin-polarised): 2.2 min on 16 vCPUs (AMD EPYC).", "r²SCAN+U single point (37 atoms, 96 k-points, spin-polarised): 2.9 min on 16 vCPUs (AMD EPYC).", "Together these used 81 vCPU-minutes."]}}